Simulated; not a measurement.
{"formula": "CdZnSe2", "space_group": "Cm", "property": "surface energy and band edges", "of": {"face": "(0 1 0)", "termination": "CdZnSe2, with CdZnSe2 at 2.06 Å beneath it as cut"}, "method": {"name": "r²SCAN+rVV10 on a slab, with HSE06 for the band edges that are marked so", "program": "dft", "known_error": "In our tests on ten faces, ionisation energies were on average 0.4 eV off in HSE06 and 0.8 in r²SCAN, and up to 1.1 and 1.7 too low (MgO), and seven faces' affinities 0.3 and 0.4 eV off on average, and up to 0.9 and 1.2; the surface energy is untested."}, "notes": ["The cut breaks 4.1 Cd–Se (2.62 to 2.63 Å) and 4.1 Zn–Se (2.46 to 2.47 Å) bonds per nm², for the two new faces together.", "The slab is bare and stoichiometric. A learned potential (PET-OMat) chose its cut and starting positions, from which r²SCAN+rVV10 relaxed it, with its middle held. A reconstruction may have been missed.", "The remaining notes are on the crystal's structure and ground state.", "The gap in r²SCAN+rVV10 is typically 20 to 30% too narrow, by our tests."], "structure": {"cell": {"a": 13.726, "b": 4.123, "c": 7.23, "beta": 99.62}, "sites": [["Cd", "2a", 0, 0, 0], ["Cd", "2a", 0.2438, 0, 0.7335], ["Zn", "2a", 0.4926, 0, 0.484], ["Zn", "2a", 0.7485, 0, 0.2447], ["Se", "2a", 0.1949, 0, 0.0709], ["Se", "2a", 0.4381, 0, 0.7878], ["Se", "2a", 0.6731, 0, 0.5285], ["Se", "2a", 0.9295, 0, 0.3179]], "relaxed_in": "r²SCAN+rVV10", "starting_structure": "a calculated one from the Alexandria database", "slab": {"atoms": 64, "thickness_A": 16.5, "surface_cell": {"a": 7.23, "b": 13.73, "gamma": 80.4}}}, "values": {"surface_energy_J_per_m2": 0.49, "ionisation_energy_eV": 5.85, "electron_affinity_eV": 4.55, "ionisation_energy_hse06_eV": 6.15, "electron_affinity_hse06_eV": 4.3, "gap_at_face_eV": 1.31, "tensile_surface_stress_averaged_over_directions_N_per_m": 0.3, "outer_atoms_move_out_from_slab_middle_A": {"Zn": -0.55, "Se": {"least": 0.08, "greatest": 0.27}, "Cd": -0.44}}, "ground_state": {"method": "r²SCAN+rVV10", "program": "dft", "energy_above_hull_meV_per_atom": 10, "magnetic_order": "none"}, "notes_on_the_results": {"notes": ["The remaining notes are on the crystal's structure and ground state.", "Another structure of this formula, one built by analogy in space group I-42d, lies 5 meV per atom below the crystal."]}, "run_times": {"this_property": ["The learned potential PET-OMat, first guess at the structure, which DFT may not use (8 atoms): 10 s on 4 vCPUs (AMD EPYC).", "The learned potential PET-OMat, screening and relaxations of candidate slabs, 3 runs (at most 128 atoms): from 37 s (1 face) to 3.1 min (15 faces) on 16 vCPUs (AMD EPYC), summing to 4.3 min.", "r²SCAN+rVV10 relaxation in a fixed cell, 6 runs (cell with vacuum): from 36 s (40 atoms, 4 k-points, 4 steps) to 2.2 min (64 atoms, 6 k-points, 4 steps) on 16 vCPUs (AMD EPYC), summing to 8.0 min.", "r²SCAN+rVV10 single point, 10 runs (cell with vacuum): from 14 s (40 atoms, 2 k-points) to 1.9 min (64 atoms, 6 k-points) on 16 vCPUs (AMD EPYC), summing to 8.3 min.", "r²SCAN+rVV10 single point, 4 runs: from 16 s (8 atoms, 72 k-points) to 45 s (40 atoms, 2 k-points, cell with vacuum) on 4 vCPUs (AMD EPYC), summing to 98 s.", "r²SCAN+rVV10 single point with band energies, 3 runs (64 atoms, cell with vacuum): from 2.2 min (5 k-points, bands at 15 k-points) to 3.6 min (6 k-points, bands at 17 k-points) on 16 vCPUs (AMD EPYC), summing to 8.9 min.", "r²SCAN+rVV10 single point with band energies, 2 runs (8 atoms, bands at 1 k-point): 11 s (36 k-points) and 15 s (80 k-points) on 4 vCPUs (AMD EPYC).", "HSE06 single point (8 atoms, 80 k-points): 26 s on 16 vCPUs (AMD EPYC).", "HSE06 single point, 3 runs (40 atoms, cell with vacuum): from 9.7 min (2 k-points) to 27 min (3 k-points) on 16 vCPUs (AMD EPYC), summing to 48 min.", "Together these used 21 vCPU-hours.", "These runs were for 3 cuts of its faces together."]}}